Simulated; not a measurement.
{"formula": "TbPdGe", "space_group": "Imm2", "property": "orbital make-up of the electronic states", "method": {"name": "r²SCAN, with Löwdin's projections of the states", "program": "our DFT code", "known_error": "In our tests on 61 crystals, our DFT code and VASP agreed within 0.05 eV on a centre and 1 point on a share nine times in ten, but another choice of orbitals often changes a share by 10 to 60% of itself, and typically moves a centre by 0.1 eV, or by 0.3 for an early metal's d and 0.7 for a metal's p."}, "notes": ["Our DFT code projects the states on free atoms' orbitals, made orthogonal by Löwdin's method, and our own script averages over energy, so counts and shares are approximate.", "A shell's centre is the mean energy of the middle 80% of its filled states, over all its element's atoms, and its marks are the means around their 10% and 90% points. Its count includes its share of the bonds, so a formally empty shell has one too.", "Energies are from the Fermi level, and states are counted down to −12 eV, or −17 for Tb 5d, Ge 4s and Ge 4p. A shell may have gaps between its marks, so its centre is a mean and needn't be a level. Weight in a distant band can pull a mark far out, and the centre too.", "Densities of states are of both spins, and are converged to about 5%, except beside narrow peaks and in dips. Those at the Fermi level are averaged over about 0.1 eV, so beside a steep edge they take in its tail.", "The rest of the states lies in shells that aren't named, such as most elements' outer s, or in no orbital, as between the atoms. Most metals' empty p shells aren't projected on, so their neighbours' counts and shares take in part of that weight.", "The d shell of Tb is wide enough to take in part of the neighbours' states, so its weight in the filled states and at the Fermi level can be too high.", "The remaining notes are on the crystal's structure and ground state.", "A real form can lie above another if it is made at high pressure or temperature. DFT can also misrank two forms, as r²SCAN puts rutile above anatase, and hcp Co above bcc.", "Tb is calculated as trivalent, with its 4f electrons held in the core, so their moment and levels are left out. Its PAW file is pslibrary's, regenerated with an added f projector that was set by agreement with VASP."], "caution": "The crystal's structure or ground state is in some doubt; see the notes after the results.", "values": {"filled_shells": {"Tb 5d": {"electrons_per_atom": 2.1, "centre_eV": -2.65, "lower_mark_eV": -7.2, "upper_mark_eV": -0.5}, "Pd 4d": {"electrons_per_atom": 9.2, "centre_eV": -3.51, "lower_mark_eV": -4.7, "upper_mark_eV": -2.0}, "Ge 4s": {"electrons_per_atom": 1.4, "centre_eV": -8.87, "lower_mark_eV": -10.1, "upper_mark_eV": -4.2}, "Ge 4p": {"electrons_per_atom": 3.0, "centre_eV": -2.82, "lower_mark_eV": -5.0, "upper_mark_eV": -0.6}}, "states_at_the_fermi_level_per_eV_per_atom": 0.37, "mean_states_per_eV_per_atom_in_ranges_from_the_fermi_level": {"−1.5 to 0 eV": 0.56, "−0.3 to 0 eV": 0.34, "0 to 0.3 eV": 0.33, "0 to 1.5 eV": 0.44}, "shares_at_the_fermi_level_percent": {"Tb 5d": 38, "Ge 4p": 36, "Pd 4d": 19, "Ge 4s": 1, "the rest": 6}, "states_at_the_fermi_level_per_eV_per_atom_of_its_element": {"Tb 5d": 0.42, "Pd 4d": 0.21, "Ge 4s": 0.015, "Ge 4p": 0.4}}, "structure": {"cell": {"a": 4.387, "b": 21.106, "c": 7.586}, "sites": [["Tb", "2a", 0, 0, 0], ["Tb", "2b", 0, 0.5, 0.0808], ["Tb", "4d", 0, 0.1663, 0.0818], ["Tb", "4d", 0, 0.3325, 0.0082], ["Pd", "4d", 0, 0.0726, 0.3708], ["Pd", "4d", 0, 0.2343, 0.7146], ["Pd", "4d", 0, 0.3955, 0.3744], ["Ge", "4d", 0, 0.0926, 0.7033], ["Ge", "4d", 0, 0.2651, 0.3851], ["Ge", "4d", 0, 0.4357, 0.7023]], "relaxed_in": "r²SCAN", "starting_structure": "a calculated one from the Materials Project"}, "ground_state": {"method": "r²SCAN", "program": "our DFT code", "energy_above_hull_meV_per_atom": 6, "magnetic_order_without_4f_moments": "none"}, "notes_on_the_results": {"notes": ["Within 1.5 eV of the Fermi level the density of states, per eV and atom and averaged over about 0.1 eV, is highest (0.84) at −1.40 eV. Within 1.5 eV of the Fermi level it is lowest (0.21) at +0.40 eV.", "The remaining notes are on the crystal's structure and ground state.", "The crystal lies 6 meV per atom above another structure of this formula, one built by analogy with a form of SmPdGe, in space group Pnma."]}, "run_times": {"this_property": ["Our DFT code, r²SCAN single point with density of states (18 atoms, 8×8×8 k-mesh, 15×15×15 k-mesh for the density of states): 6.5 min on 16 vCPUs (AMD EPYC)."]}}